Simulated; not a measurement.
{"material": "amorphous Ge₃₅Te₃₅Se₃₀", "family": "infrared chalcogenide glasses", "design": {"base": "Ge", "second": "Te", "second_percent": 35, "third": "Se", "third_percent": 30, "fourth": null, "fourth_percent": 0}, "nominal_atomic_percent": {"Ge": 35.0, "Se": 30.0, "Te": 35.0}, "method": "One cell of this glass, which learned potentials quenched from the melt and DFT then relaxed. One cell's values scatter about the glass's. The melts were cooled under a load, which was chosen to bring six trial glasses near their measured densities. So fast a quench leaves more disorder than a real glass has, and the composition may really crystallise or unmix. VASP then calculated the cells in r²SCAN+rVV10 at one k-point, without spin. A learned potential proposes how the ions follow a strain or a field, and directions in which it slides are pinned. That can leave one cell's modulus a fifth too high. The moduli are Voigt's averages, an upper bound. Neighbours are counted within 0.4 Å of the sum of their covalent radii but not across four-membered rings, and their means are over the atoms. The mean bond length averages each kind of bond's median. The formation energy is from the elements' crystals and molecules, with no correction. The electrons' responses are plain r²SCAN's. The spectrum is of independent electrons on a finer mesh, with the empty bands raised by HSE06's shift. Tauc's line is fitted where α is 100,000 to 400,000 per cm. The index is at 1550 nm, from that spectrum alone. The index leaves out the defects' absorption, below the Tauc gap or under 0.25 eV in r²SCAN. A nearly gapless cell's index can be a fifth from the others'.", "check_against_measurements": {"summary": "Against measurements on chalcogenide films and glasses, this method's mean error, and its root-mean-square error in a change, were: density 3% low and 4% (32 cases, and 1 with no value); Young's modulus 14% low and 20% (32 cases); index 7% high and 11% (18 cases); dielectric constant κ 4% high and 24% (8 cases, and 2 with no value); Tauc gap 22% low and 29% (27 cases). Over amorphous materials of all sorts, they were 1% high and 2% for 50 bond lengths, and 1% high and 13% for 53 coordination numbers. Between like materials the Tauc gap did no better than predicting no change. There were too few cases to judge dielectric constant κ. No formation energy or thermal conductivity was compared.", "properties": {"density": {"bar": "met", "least_change_taken_as_resolved": "10%"}, "Young's modulus": {"bar": "missed, with an error in a change of 20%, against a bar of 13% and 44% for predicting no change", "least_change_taken_as_resolved": "22%"}, "refractive index": {"bar": "missed, with an error in a change of 11%, against a bar of 3.5% and 22% for predicting no change", "least_change_taken_as_resolved": "13%"}, "mean bond length": {"bar": "missed, with an error in a change of 2.7% among films, against a bar of 2% and 22% for predicting no change", "least_change_taken_as_resolved": "4%"}, "mean coordination number": {"bar": "missed, with an error in a change of 13% (15% among films), against a bar of 10% and 69% for predicting no change", "least_change_taken_as_resolved": "17%"}}, "failed": {"Tauc gap, between like materials": "an error in a change of 29%, against a bar of 9% and 24% for predicting no change"}}, "atoms_in_the_cell": {"Ge": 35, "Se": 30, "Te": 35}, "density_g_per_cm3": 4.997, "youngs_modulus_gpa": 22.035, "mean_coordination": 2.72, "mean_bond_length_angstrom": 2.561, "formation_energy_ev_per_atom": -0.05, "bulk_modulus_gpa": 15.246, "shear_modulus_gpa": 8.75, "failures": [], "structure_from_the_learned_potential": {"cubic_cell_side_angstrom": 14.672, "positions_angstrom": {"Ge": [[3.912, 2.155, 8.489], [14.489, 1.421, 13.076], [11.246, 13.28, 13.587], [10.569, 12.157, 9.7], [7.041, 13.942, 14.438], [1.17, 0.49, 2.022], [0.342, 9.252, 7.227], [1.579, 11.408, 1.179], [2.74, 8.733, 9.889], [11.74, 4.197, 5.538], [6.092, 5.853, 3.692], [10.63, 9.145, 12.165], [3.063, 6.249, 5.789], [6.906, 11.655, 2.758], [7.097, 1.833, 9.924], [0.859, 12.908, 6.81], [10.547, 6.483, 0.125], [8.575, 9.387, 9.134], [13.395, 6.795, 6.287], [12.221, 0.488, 10.513], [8.039, 1.185, 1.124], [8.946, 6.221, 10.693], [7.823, 11.299, 6.143], [2.573, 7.688, 1.125], [11.009, 10.674, 5.612], [10.437, 1.278, 4.917], [3.113, 4.427, 2.2], [5.426, 1.309, 11.707], [12.841, 13.385, 3.671], [1.837, 9.825, 13.116], [12.509, 4.167, 13.326], [9.275, 12.43, 2.13], [1.697, 1.673, 6.075], [7.653, 4.064, 13.129], [8.424, 13.224, 10.617]], "Se": [[5.918, 3.401, 8.6], [8.418, 5.351, 3.758], [8.04, 0.095, 8.692], [5.499, 12.973, 1.289], [10.793, 8.979, 14.484], [14.101, 4.566, 5.913], [11.414, 3.135, 3.495], [5.571, 13.791, 12.565], [14.072, 7.469, 8.461], [14.429, 8.542, 5.026], [0.04, 0.392, 7.206], [6.977, 11.008, 8.396], [8.363, 9.669, 11.501], [9.64, 12.768, 5.936], [12.451, 1.806, 14.163], [5.977, 12.155, 4.896], [2.229, 12.1, 13.588], [11.883, 13.864, 8.57], [14.15, 14.231, 11.611], [3.345, 1.099, 10.541], [2.708, 9.489, 7.57], [1.804, 6.371, 2.992], [11.093, 6.489, 5.885], [10.773, 10.059, 8.485], [10.648, 2.776, 7.054], [0.791, 9.564, 10.99], [2.071, 3.451, 7.688], [8.243, 7.109, 8.572], [9.986, 0.06, 1.994], [10.158, 0.114, 11.854]], "Te": [[9.126, 7.405, 2.252], [5.219, 7.841, 5.149], [4.776, 6.456, 7.894], [9.021, 3.459, 10.868], [7.92, 2.334, 5.146], [11.477, 11.149, 2.741], [12.127, 11.306, 11.75], [12.732, 2.882, 9.65], [6.346, 1.456, 3.069], [14.272, 4.71, 0.695], [2.845, 13.521, 3.249], [5.262, 3.115, 13.547], [7.514, 6.647, 12.844], [4.408, 4.094, 4.682], [8.782, 9.118, 5.278], [13.888, 13.64, 1.232], [2.087, 1.338, 14.395], [3.383, 12.588, 7.449], [0.024, 3.65, 11.606], [4.107, 0.453, 6.414], [11.433, 6.945, 11.034], [13.875, 11.408, 8.068], [12.562, 6.498, 1.966], [1.6, 5.746, 13.742], [0.663, 12.06, 4.318], [2.938, 6.158, 10.012], [4.066, 8.466, 13.208], [0.739, 2.474, 3.705], [9.258, 3.389, 0.375], [8.823, 11.968, 14.184], [5.309, 5.99, 1.222], [4.801, 9.902, 10.919], [6.287, 9.24, 1.861], [3.602, 9.946, 2.526], [0.219, 9.094, 0.335]]}}, "structure_relaxed_by_dft": {"cubic_cell_side_angstrom": 14.606, "positions_angstrom": {"Ge": [[3.971, 2.35, 8.446], [14.346, 1.437, 13.004], [11.128, 13.127, 13.574], [10.498, 12.077, 9.63], [6.956, 13.808, 14.292], [1.134, 0.53, 2.067], [0.402, 9.242, 7.164], [1.344, 11.247, 1.254], [2.777, 8.647, 9.83], [11.7, 4.107, 5.45], [6.1, 5.859, 3.67], [10.637, 9.066, 12.08], [3.007, 6.198, 5.762], [6.778, 11.641, 2.745], [7.125, 1.917, 9.833], [0.907, 12.977, 6.836], [10.575, 6.38, 0.165], [8.509, 9.289, 9.07], [13.341, 6.76, 6.268], [12.109, 0.469, 10.491], [7.896, 1.149, 1.051], [8.87, 6.165, 10.715], [7.739, 11.228, 6.094], [2.685, 7.522, 1.021], [10.946, 10.598, 5.572], [10.459, 1.157, 4.754], [3.197, 4.19, 2.226], [5.492, 1.335, 11.614], [12.732, 13.331, 3.895], [1.834, 9.845, 13.039], [12.462, 4.23, 13.209], [9.162, 12.382, 2.16], [1.671, 1.821, 6.102], [7.608, 4.109, 13.257], [8.317, 13.08, 10.547]], "Se": [[5.987, 3.605, 8.575], [8.455, 5.482, 3.746], [7.997, 0.1, 8.646], [5.349, 12.823, 1.159], [10.921, 8.861, 14.388], [14.041, 4.518, 5.972], [11.5, 3.031, 3.391], [5.545, 13.688, 12.364], [13.997, 7.505, 8.428], [14.434, 8.452, 4.975], [0.034, 0.517, 7.255], [6.902, 10.91, 8.353], [8.337, 9.548, 11.457], [9.552, 12.699, 5.889], [12.246, 1.848, 13.973], [5.87, 12.117, 4.904], [1.955, 12.121, 13.644], [11.779, 13.806, 8.518], [14.023, 14.127, 11.591], [3.393, 1.247, 10.458], [2.753, 9.442, 7.522], [1.857, 6.172, 2.875], [11.057, 6.419, 5.774], [10.706, 9.964, 8.424], [10.543, 2.664, 6.885], [0.835, 9.559, 10.886], [2.099, 3.623, 7.704], [8.193, 6.983, 8.558], [9.914, 0.039, 1.857], [10.02, 0.026, 11.832]], "Te": [[9.181, 7.497, 2.22], [5.19, 7.831, 5.155], [4.776, 6.494, 7.784], [9.034, 3.463, 11.029], [7.967, 2.26, 4.935], [11.387, 11.132, 2.745], [12.099, 11.242, 11.668], [12.632, 2.819, 9.609], [6.245, 1.213, 3.043], [14.302, 4.625, 0.63], [2.848, 13.439, 3.233], [5.276, 3.015, 13.571], [7.427, 6.678, 12.84], [4.462, 4.067, 4.724], [8.705, 9.045, 5.267], [13.638, 13.791, 1.427], [2.008, 1.37, 14.366], [3.399, 12.761, 7.611], [0.061, 3.69, 11.548], [4.083, 0.576, 6.391], [11.391, 6.841, 10.958], [13.84, 11.397, 7.985], [12.603, 6.388, 1.95], [1.616, 5.646, 13.404], [0.755, 12.019, 4.393], [2.952, 6.099, 10.156], [4.201, 8.756, 13.203], [0.78, 2.577, 3.674], [9.161, 3.415, 0.6], [8.726, 11.792, 14.154], [5.341, 5.889, 1.175], [4.779, 9.995, 10.805], [6.251, 9.179, 1.896], [3.521, 9.832, 2.465], [0.267, 8.883, 0.275]]}}, "run_times": ["melt and quench on a learned NEP in LAMMPS, and an anneal on PET-MAD-S 1.6, 6 runs (100 atoms): 1,183 to 1,286 s each on 4 vCPUs (AMD EPYC).", "r²SCAN+rVV10 relaxation in VASP, 6 runs (100 atoms): 531 to 2,215 s each on 16 vCPUs (AMD EPYC, Intel Xeon).", "r²SCAN response to a field in VASP, 4 runs (100 atoms): 1,477 to 8,936 s each on 16 vCPUs (AMD EPYC, Intel Xeon).", "r²SCAN+rVV10 elastic constants in VASP, with no result: 1,610 s on 16 vCPUs (Intel Xeon).", "HSE06 levels in VASP, 4 runs (100 atoms): 222 to 310 s each on 16 vCPUs (AMD EPYC, Intel Xeon).", "r²SCAN optical spectrum in VASP, 4 runs (100 atoms): 619 to 725 s each on 16 vCPUs (AMD EPYC, Intel Xeon).", "r²SCAN+rVV10 force constants in VASP, 3 runs (100 atoms): 318 to 828 s each on 16 vCPUs (AMD EPYC).", "r²SCAN+rVV10 elastic constants in VASP, 5 runs (100 atoms): 626 to 1,199 s each on 16 vCPUs (AMD EPYC, Intel Xeon)."]}